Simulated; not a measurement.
{"formula": "SrCoGa2", "space_group": "Cmcm", "property": "magnetic moments under pressure", "method": {"name": "r²SCAN, from cells of slightly less and more volume with the shape and atoms relaxed, at 0 K", "program": "dft", "known_error": "In our tests of r²SCAN on three strongly magnetic metals, the net moment's fall with pressure was within 12% of the measured one in two of them, but three times too small in YFe₂, and in 29 crystals whose d ln m/d ln V was 1 or more, another meta-GGA found no magnetic order in half, and typically differed by a factor of two in the rest."}, "notes": ["The remaining notes are on the crystal's structure and ground state.", "r²SCAN puts the magnetic metals Cr, Fe and Co too low in energy beside many of their compounds, so one that has been made can seem unstable, most of all where that element is among its competing phases.", "r²SCAN can give a metal moments that are too large, or that the real one lacks, and can choose the wrong order."], "caution": "Some of these results are doubtful; see the notes after them.", "values": {"log_moment_slope_with_log_volume": null, "hydrostatic_bulk_modulus_GPa": null}, "structure": {"cell": {"a": 4.013, "b": 11.437, "c": 7.172}, "sites": [["Sr", "4c", 0, 0.0495, 0.25], ["Co", "4c", 0, 0.7736, 0.25], ["Ga", "8f", 0, 0.3223, 0.0609]], "relaxed_in": "r²SCAN", "starting_structure": "a guess, made by putting other elements into a known structure and scaling its cell"}, "ground_state": {"method": "r²SCAN", "program": "dft", "energy_above_hull_meV_per_atom": 169, "magnetic_order": "antiferromagnetic"}, "notes_on_the_results": {"notes": ["Under pressure the energy jumps in a strained cell, as it does where the electrons end in another state, so the numbers that follow may be far off, and don't count as results. With 2% less and more volume (steps of 0.02 in ln V), and the shape and atoms relaxed, in the same magnetic order, the pressure changes by −0.28 and −1.28 GPa, which is a bulk modulus of 24.8 GPa. Each 1% of volume changes a by −0.17%, b by 0.47% and c by 0.70%. The integral of the spin density's size, which is 0.46 μB per atom, changes by −23.96% when squeezed and by +2.91% when stretched. Those make no single slope, as where the spin state changes. The squeezed side alone gives a d ln m/d ln V of 11.98 and the stretched side 1.46, and neither counts as a result.", "Its elastic constants didn't settle whether the structure is mechanically stable, and these results are for it with its symmetry kept."]}, "run_times": {"this_property": ["r²SCAN relaxation in a fixed cell, 10 runs (8 atoms, 540 k-points, spin-polarised): from 22 s (1 step) to 2.9 min (5 steps) on 16 vCPUs, summing to 11 min."]}}